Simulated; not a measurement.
{"formula": "Ag2SeO3", "space_group": "P2_1/c", "property": "point defect", "of": {"defect": "Cd on Ag's site", "site": ["Ag", "4e", 0.2293, 0.0848, 0.1271]}, "method": {"name": "r²SCAN supercell at one k-point, searched from several starting structures in PBEsol, relaxed in VASP, given its energies by single points in our DFT code, corrected for its size, and set against HSE06's band edges", "program": "VASP 6.6.1 for the supercells' structures, with our DFT code for their energies, our DFT code for the band edges and the permittivity, and pydefect 0.10.1 for the correction", "known_error": "Twenty donors' levels were 0.15 eV from measured ones on average, but the seven deeper than 0.1 eV were 0.4 off and the worst 1.4; formation energies were 0.5 eV off for Schottky and Frenkel pairs, nearly all in halides, and a like calculation of neutral oxygen vacancies was 0.8 eV off. All those tests but the oxygen vacancies' had VASP's energies for the supercells, and not our DFT code's. The cells weren't relaxed again in our DFT code, which would usually change the energies only slightly. A capture's relaxation and emission peak are more sensitive to that."}, "notes": ["Charges from +1 to −1 were calculated, in a supercell of 96 atoms whose images lie 11.9 Å apart. There, at one mean-value k-point, away from Γ, VASP relaxed twelve defect structures with PBEsol, and then, with r²SCAN, the best at each charge that the defect held. A relaxation stops, often at its first step in the second functional, once it is predicted to gain under 4 meV more in the first or 8 meV in the second, and that gain is counted. One that runs out of steps may have up to 50 meV left. The size correction (after Kumagai and Oba) uses a static permittivity of 8.4 to 11.7 by axis. Of two sites it is on the one that is lowest at a charge of +1, by 0.14 eV in PBEsol. Its other charges were started only there, and on another site its levels may differ.", "The remaining notes are on the crystal's structure and ground state.", "r²SCAN puts Cu's and Ag's filled d levels too high, so such a compound's gap is typically 0.8 to 1.5 eV too narrow, and can close."], "caution": "Some of these results are doubtful; see the notes after them.", "structure": {"cell": {"a": 4.821, "b": 10.358, "c": 6.986, "beta": 89.7}, "sites": [["Ag", "4e", 0.2293, 0.0848, 0.1271], ["Ag", "4e", 0.2217, 0.7492, 0.0965], ["Se", "4e", 0.2515, 0.0924, 0.6578], ["O", "4e", 0.1034, 0.6064, 0.8557], ["O", "4e", 0.2739, 0.5347, 0.313], ["O", "4e", 0.3124, 0.2186, 0.812]], "relaxed_in": "r²SCAN", "starting_structure": "a calculated one from the Materials Project"}, "values": {"host_band_gap_eV": 3.35, "stable_charges": [1, -1], "transition_levels": [{"charges": "+1/-1", "above_valence_band_eV": 2.85, "below_conduction_band_eV": 0.5}], "formation_energy_with_fermi_level_at_valence_band_top_eV": {"+1": -0.99, "0": 2.2, "-1": 4.71}, "formation_energy_with_fermi_level_in_mid_gap_eV": 0.69, "growth_for_these_energies": {"chemical_potentials_from_elements_at_0_K_eV": {"Cd": -2.23, "Ag": 0.0}, "in_equilibrium_with": ["elemental Ag", "solid Ag₂Se from the Materials Project", "solid CdSeO₃ from the Materials Project"]}, "capture_of_a_carrier": {"charge_before": -1, "captures": "hole", "zero_phonon_line_eV": 2.51, "relaxation_energy_eV": 0.72, "mean_phonon_energy_meV": 28, "huang_rhys_factor": null, "classical_barrier_to_nonradiative_capture_eV": 1.11, "emission_peak_if_radiative_eV": 1.79, "emission_width_at_300_K_eV": 0.48}}, "ground_state": {"method": "r²SCAN", "program": "our DFT code", "energy_above_hull_meV_per_atom": 0, "magnetic_order": "none"}, "notes_on_the_results": {"notes": ["Aligned by the mean electrostatic potential, HSE06's valence-band top lies 0.82 eV below r²SCAN's, and its conduction-band bottom 0.35 eV above r²SCAN's, whose gap is 2.18 eV with the supercell's settings. Unless it is said below, a deep level stays put while those edges move, so its depth changes by that edge's shift.", "The formation energies and levels are from single points in our DFT code with r²SCAN, at the same k-point, on the structures that VASP relaxed: the perfect cell's and the defect's at charges of +1, 0 and −1. The elements' energies are our DFT code's too, as the chemical potentials are. The structures, the spins, the orbitals that decide which states count and the relaxation that follows a capture are VASP's. So are r²SCAN's own gap and band edges above, and the energy by which the perfect crystal traps a carrier, which therefore compares only roughly with the energies here.", "The level (+1/−1) takes more than one electron at once (negative U), and there the charge 0 lies 0.34 eV higher.", "At a charge of +1, it has 6 O at 2.27 to 2.41 Å, where Ag had 6 O at 2.45 to 2.63 Å. At a charge of −1, it has 3 O at 2.33 to 2.65 Å and 1 Ag at 2.76 Å, where Ag had 6 O at 2.45 to 2.63 Å (of which 3 O are now 2.96 to 3.02 Å away), and lies 0.3 Å off the site, and 3 O atoms have moved 0.6 to 0.8 Å off their sites.", "By these energies the crystal can't form from O₂ at 1000 K and 1 bar (−1.10 eV for O), so the growth that needs the least of that gas is taken, whether or not it is the best.", "At a charge of −1 the defect can capture a hole from the valence-band top, which frees 2.51 eV. The atoms then move, by 9.1 amu^½ Å in mass-weighted distance, and give 0.72 eV to phonons, so the emission peaks at 1.79 eV. Of that relaxation, 0.19 eV is the correction for the cell's size, mostly for the ions' polarisation beyond it. The motion and its forces are only those within the cell. By the forces that set off that motion, the phonons' mean energy is 28 meV, and so the Huang–Rhys factor is 26. That makes the band 0.33 eV wide at half its height in the cold, and 0.48 eV at 300 K. The two states' parabolas cross 1.1 eV up, which is the classical barrier to capture without light. Any error in HSE06's gap passes into these energies. This capture is at the level (0/−1), 2.51 eV above the valence-band top and 0.83 eV below the conduction-band bottom. That isn't among the levels above, since the state at a charge of 0 misses being stable by 0.34 eV where it comes nearest. In that state, with one unpaired electron and 37% of the atoms' spin on one Cd, one Ag and one O, it has 5 O at 2.34 to 2.71 Å, where Ag had 6 O at 2.45 to 2.63 Å (of which 1 O is now 2.89 Å away). Stiff modes rule the phonons' mean energy, and far softer ones the atoms' motion, so that Huang–Rhys factor can't be trusted. The hole is taken from its band's edge, though by this method it first traps itself in this crystal, by 0.44 eV, which would lower the zero-phonon line by as much. In our tests in GaN, this method's emission peaks were 0.15 to 0.9 eV too low.", "At a charge of −1 at least one starting structure didn't settle, or rearranged the whole cell, and is left out.", "With the Fermi level less than 0.99 eV above the valence-band top its energy is below zero, so it would form until it had pushed the Fermi level back.", "Only the nearest neighbours are listed, so longer bonds may be left out. HSE06 often makes so wide a gap too narrow, by a few tenths of an eV or, in the widest, by over 2 eV, so levels may lie further from one edge or both than is given, and one just inside the true gap may be missed. The edges' error also passes into the formation energies of charged states, and of those with a shallow or localised carrier."]}, "run_times": {"this_property": ["Our DFT code, r²SCAN single point, 5 runs: from 17 s (24 atoms, 36 k-points) to 2.4 min (96 atoms, 1 k-point, spin-polarised) on 4 vCPUs, summing to 5.1 min.", "Our DFT code, HSE06 single point with band energies (24 atoms, 45 k-points, bands at 3 k-points): 5.8 min on 16 vCPUs (AMD EPYC).", "Our DFT code, r²SCAN single point with band energies (24 atoms, 72 k-points, bands at 4 k-points): 13 s on 16 vCPUs (AMD EPYC).", "Our DFT code, r²SCAN DFPT Γ-point phonons, permittivity and Born charges with their ground state (24 atoms, 48 k-points, further k-points of its own for the field's response): 2.4 min on 16 vCPUs (AMD EPYC).", "pydefect, finite-size charge corrections, 13 runs: 3 s each on 4 vCPUs (AMD EPYC), summing to 39 s.", "Its runs, timed or not, include those on the perfect crystal, and any on an element, but not those behind its hull of competing phases."]}}